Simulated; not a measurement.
{"formula": "Co2FeGeO6", "space_group": "R3", "property": "altermagnetism and spin splitting", "method": {"name": "r²SCAN+U (U = 2.3 eV on Co and 2.5 eV on Fe)", "program": "dft", "known_error": "Its classing of a given order agreed with a second analysis for all 137 antiferromagnets in our tests, so it is as sure as the calculated order and structure."}, "notes": ["The remaining notes are on the crystal's structure and ground state.", "In our tests on oxides, the gap in r²SCAN with a U missed measured ones by 0.5 eV on average, and was about as often too wide as too narrow.", "r²SCAN+U can choose the wrong magnetic order, or give one to a crystal that really has none."], "structure": {"cell": {"a": 4.945, "c": 13.596}, "sites": [["Co", "3a", 0, 0, 0], ["Co", "3a", 0, 0, 0.4787], ["Fe", "3a", 0, 0, 0.2016], ["Ge", "3a", 0, 0, 0.6863], ["O", "9b", 0.0085, 0.6972, 0.5975], ["O", "9b", 0.0465, 0.3499, 0.7534]], "relaxed_in": "r²SCAN+U (U = 2.3 eV on Co and 2.5 eV on Fe)", "starting_structure": "a calculated one from the Alexandria database"}, "values": {"is_altermagnet": false, "largest_spin_moment_within_a_sphere_μB": 3.92}, "ground_state": {"method": "r²SCAN+U", "program": "dft", "energy_above_hull_meV_per_atom": 41, "magnetic_order": "antiferromagnetic"}, "notes_on_the_results": {"notes": ["In the calculated order, spins are parallel out to 2.96 Å, and opposed in all of the Co2–Fe pairs at 3.77 Å and in none of the Co2–Co2 pairs at 4.94 Å. An element's sites are numbered as they come in the structure. The real crystal's pattern can be another.", "It isn't an altermagnet, since a translation takes one spin's atoms to the other's, which makes the two spins' bands the same at every k-point. None of the orders that were searched is one."]}}